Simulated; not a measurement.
{"formula": "TiRuTe", "space_group": "F-43m", "property": "second-order optical susceptibility", "method": {"name": "r²SCAN perturbation theory to third order, for the electrons at low frequency with the ions held", "program": "The DFT code, with our own scripts for the figures over directions", "known_error": "In our tests on CdTe, ZnGeP₂, GaAs and ZnO, whose gaps in r²SCAN are under 1.5 eV, the largest entries were 1.2, 1.2, 1.35 and 3.2 times those measured with infrared light (ZnO's by Zu et al., arXiv:2304.14532), and a smaller entry was far rougher."}, "notes": ["The response has local fields but no excitons, and keeps r²SCAN's own gap, which is about 1.0 eV on its k-mesh, though a mesh can miss the band edges.", "d is half of χ⁽²⁾, in Voigt's notation with x, y and z along a, b and c. Symmetry, and Kleinman's at low frequency, gives the entries that aren't listed, and all change sign in the inverted crystal.", "A powder's d is Kurtz and Perry's root mean square over orientations, which ignores phase matching. The largest d is a size, without its sign.", "A direction in square brackets is a lattice vector's.", "The values leave out spin–orbit coupling."], "caution": "The crystal's structure or ground state is in some doubt; see the notes after the results.", "values": {"powder_d_pm_per_V": 27.1, "largest_d_with_pump_and_harmonic_polarised_alike_pm_per_V": 37.1, "light_polarised_for_that_d": "along [111]", "d_pm_per_V": {"d14": -32.1}, "refractive_index": 4.147, "miller_ratio_pm_per_V": 0.006}, "structure": {"cell": {"a": 6.103}, "sites": [["Ti", "4a", 0, 0, 0], ["Ru", "4c", 0.25, 0.25, 0.25], ["Te", "4b", 0.5, 0.5, 0.5]], "relaxed_in": "r²SCAN", "starting_structure": "a calculated one from the Open Quantum Materials Database"}, "ground_state": {"method": "r²SCAN", "program": "dft", "energy_above_hull_meV_per_atom": 40, "magnetic_order": "none"}, "notes_on_the_results": {"notes": ["Miller's ratio is the powder's d over the cube of the mean linear susceptibility. The run bounds its own numerical error at 0.01 pm/V in an entry of d.", "The remaining notes are on the crystal's structure and ground state.", "Without spin–orbit coupling, a narrow gap in r²SCAN of a compound of Sb, Te, Hg or Tl can be too wide as well as too narrow."]}, "run_times": {"this_property": ["r²SCAN DFPT Raman tensors and χ⁽²⁾ with their ground state (3 atoms, 6×6×6 k-mesh, further k-points of its own for the field's response): 57 s on 16 vCPUs (Intel Xeon)."]}}